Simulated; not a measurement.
{"material": "amorphous Zn₅₃Sn₂₆Ga₂₁ oxide", "family": "amorphous oxide semiconductors", "design": {"base": "Zn", "second": "Ga", "second_percent": 21, "third": "Sn", "third_percent": 26, "fourth": null, "fourth_percent": 0}, "nominal_atomic_percent": {"Ga": 8.88, "O": 57.72, "Sn": 10.99, "Zn": 22.41}, "method": "One cell of this glass, which learned potentials quenched from the melt and DFT then relaxed. One cell's values scatter about the glass's. Springs kept the hot anions from pairing. So fast a quench leaves more disorder than a real glass has, and the composition may really crystallise or unmix. VASP then calculated the cells in r²SCAN+rVV10 at one k-point, without spin. A cell counts as relaxed if no force is over 0.15 eV/Å. A learned potential proposes how the ions follow a strain or a field, and directions in which it slides are pinned. That can leave one cell's modulus a fifth too high. The moduli are Voigt's averages, an upper bound. Neighbours are counted within 1.32 times the cation's usual distance to its three nearest anions, and their means are over the cations. The mean bond length averages each kind of bond's median. The formation energy is from the elements' crystals and molecules, whose runs had their own cutoff and k-meshes, with no correction. The electrons' responses are plain r²SCAN's. ε∞ is from our DFT code, by perturbation theory on a 3×3×3 mesh, with the cells as VASP had relaxed them. The ions' part of κ is VASP's, with Born charges from a finite field at one k-point. The spectrum is VASP's, of independent electrons on a 3×3×3 mesh, with the empty bands raised by HSE06's shift. Tauc's line is fitted where α is 30,000 to 200,000 per cm, and no gap is given where it ends well below the cells' lowest transitions. The index is at 633 nm, from our DFT code's ε∞, with that spectrum's dispersion.", "check_against_measurements": {"summary": "Against measurements on dense films and bulk glasses of oxides and oxynitrides, this method's mean error, and its root-mean-square error in a change, were: density 1% low and 5% (45 cases); Young's modulus 18% low and 21% (29 cases); index 1% high and 3% (34 cases); dielectric constant κ 3% low and 37% (76 cases); Tauc gap 13% low and 23% (31 cases, and 1 with no value). Over amorphous materials of all sorts, they were 1% high and 2% for 50 bond lengths, and 1% high and 13% for 53 coordination numbers. No formation energy or thermal conductivity was compared. Those cases had ε∞ from VASP's finite field at one k-point, so the index and κ with our DFT code's ε∞ haven't been compared with measurements.", "properties": {"density": {"bar": "met", "least_change_taken_as_resolved": "12%"}, "Young's modulus": {"bar": "missed, with an error in a change of 21% (23% among films), against a bar of 11% and 64% for predicting no change", "least_change_taken_as_resolved": "26%"}, "refractive index": {"bar": "missed, with an error in a change of 4.1% among films, against a bar of 3.5% and 19% for predicting no change", "least_change_taken_as_resolved": "7%"}, "dielectric constant κ": {"bar": "missed, with an error in a change of 37% (45% among films), against a bar of 15% and 90% for predicting no change", "least_change_taken_as_resolved": "57%"}, "mean bond length": {"bar": "missed, with an error in a change of 2.7% among films, against a bar of 2% and 22% for predicting no change", "least_change_taken_as_resolved": "4%"}, "mean coordination number": {"bar": "missed, with an error in a change of 13% (15% among films), against a bar of 10% and 69% for predicting no change", "least_change_taken_as_resolved": "17%"}}}, "atoms_in_the_cell": {"Ga": 8, "O": 56, "Sn": 11, "Zn": 22}, "density_g_per_cm3": 5.89, "youngs_modulus_gpa": 109.295, "mean_coordination": 4.854, "mean_bond_length_angstrom": 1.998, "formation_energy_ev_per_atom": -1.719, "static_dielectric_constant": 13.415, "refractive_index": 2.087, "bulk_modulus_gpa": 104.446, "shear_modulus_gpa": 41.225, "electronic_dielectric_constant": 4.128, "hse06_gap_between_levels_at_gamma_ev": 2.332, "failures": [], "structure_from_the_learned_potential": {"cubic_cell_side_angstrom": 10.608, "positions_angstrom": {"Ga": [[5.132, 9.375, 6.216], [5.178, 4.323, 4.575], [6.782, 3.498, 10.336], [0.004, 8.526, 7.907], [7.046, 6.791, 1.801], [2.021, 3.633, 0.796], [4.326, 5.521, 1.424], [3.921, 4.109, 9.331]], "O": [[4.426, 5.836, 5.362], [10.504, 2.195, 9.015], [3.983, 2.821, 4.916], [3.778, 0.315, 9.165], [6.343, 9.643, 9.617], [5.217, 4.377, 0.075], [1.379, 8.846, 3.175], [2.78, 4.356, 2.532], [4.45, 9.106, 4.473], [10.036, 5.382, 9.246], [4.343, 8.173, 7.384], [6.4, 7.731, 3.269], [8.941, 9.769, 7.952], [5.56, 0.538, 6.764], [2.398, 1.963, 1.651], [0.303, 4.16, 1.191], [8.548, 3.322, 3.678], [7.567, 7.184, 8.777], [2.362, 0.666, 3.927], [9.982, 7.265, 6.702], [0.725, 3.044, 4.318], [8.109, 8.24, 1.066], [3.197, 10.304, 6.525], [1.501, 10.218, 0.62], [4.653, 2.874, 8.013], [7.662, 6.083, 5.975], [4.115, 9.761, 1.541], [2.507, 2.951, 9.715], [1.863, 4.841, 6.977], [9.487, 4.219, 6.665], [10.038, 8.124, 9.63], [1.004, 10.095, 8.353], [6.476, 3.506, 5.519], [8.409, 5.694, 1.371], [1.841, 2.004, 6.777], [9.956, 0.528, 2.921], [5.995, 1.826, 10.572], [0.232, 5.863, 4.102], [0.956, 7.028, 1.024], [7.101, 0.056, 2.494], [6.962, 9.227, 5.836], [8.337, 2.987, 0.556], [2.881, 5.244, 0.094], [9.371, 1.206, 6.026], [4.296, 5.651, 8.355], [3.229, 8.194, 10.156], [9.112, 8.33, 3.848], [3.393, 6.975, 2.319], [5.479, 5.112, 2.907], [7.217, 4.503, 8.748], [2.234, 7.494, 5.337], [9.02, 10.532, 0.289], [0.598, 9.505, 5.698], [1.789, 7.53, 8.099], [7.494, 1.744, 7.998], [5.628, 6.874, 0.574]], "Sn": [[3.159, 6.391, 6.84], [0.161, 7.696, 4.823], [7.759, 0.207, 6.725], [2.913, 9.283, 8.444], [3.785, 1.689, 6.68], [8.196, 8.942, 9.693], [8.807, 9.653, 2.327], [2.486, 2.647, 3.602], [2.465, 9.49, 4.793], [2.371, 8.485, 1.408], [8.74, 5.865, 7.726]], "Zn": [[5.552, 9.619, 2.877], [1.805, 6.588, 9.827], [9.106, 4.077, 2.116], [7.554, 7.621, 4.888], [5.944, 6.23, 9.23], [1.133, 0.376, 2.367], [9.227, 2.564, 7.606], [1.287, 5.712, 2.482], [1.386, 3.303, 8.151], [0.572, 4.533, 5.555], [9.695, 1.94, 4.206], [9.879, 3.67, 10.152], [4.585, 7.035, 3.856], [8.133, 4.457, 5.067], [9.757, 6.583, 0.273], [6.427, 3.397, 7.367], [0.562, 0.586, 6.688], [5.713, 0.815, 8.989], [3.312, 0.73, 0.398], [7.523, 1.165, 0.908], [0.116, 0.376, 9.939], [5.089, 8.72, 0.115]]}}, "structure_relaxed_by_dft": {"cubic_cell_side_angstrom": 10.578, "positions_angstrom": {"Ga": [[5.126, 9.33, 6.179], [5.211, 4.335, 4.538], [6.777, 3.512, 10.377], [0.008, 8.562, 7.82], [6.958, 6.701, 1.842], [2.024, 3.622, 0.783], [4.274, 5.529, 1.381], [3.894, 4.105, 9.286]], "O": [[4.397, 5.82, 5.317], [10.477, 2.213, 9.004], [4.002, 2.827, 4.872], [3.808, 0.307, 9.113], [6.347, 9.644, 9.581], [5.185, 4.394, 0.067], [1.363, 8.82, 3.153], [2.824, 4.347, 2.488], [4.421, 9.073, 4.443], [10.126, 5.431, 9.259], [4.351, 8.136, 7.368], [6.378, 7.728, 3.277], [8.911, 9.762, 7.918], [5.559, 0.554, 6.606], [2.384, 1.946, 1.656], [0.309, 4.148, 1.214], [8.495, 3.294, 3.681], [7.571, 7.161, 8.78], [2.354, 0.675, 3.943], [9.951, 7.233, 6.668], [0.726, 3.046, 4.286], [8.126, 8.145, 1.062], [3.183, 10.259, 6.512], [1.488, 10.194, 0.594], [4.653, 2.83, 8.008], [7.627, 6.037, 5.997], [4.075, 9.747, 1.543], [2.529, 2.872, 9.704], [1.871, 4.835, 6.997], [9.491, 4.209, 6.696], [10.037, 8.109, 9.568], [1.018, 10.111, 8.322], [6.463, 3.483, 5.529], [8.302, 5.591, 1.336], [1.863, 2.028, 6.719], [9.937, 0.497, 2.93], [5.949, 1.846, 0.056], [0.235, 5.812, 4.092], [0.894, 7.009, 1.03], [7.103, 0.03, 2.52], [6.966, 9.173, 5.831], [8.349, 2.948, 0.574], [2.803, 5.249, 10.577], [9.331, 1.228, 6.022], [4.373, 5.586, 8.259], [3.235, 8.167, 10.113], [9.09, 8.266, 3.833], [3.331, 6.944, 2.304], [5.515, 5.148, 2.856], [7.279, 4.484, 8.769], [2.233, 7.466, 5.312], [8.997, 10.49, 0.303], [0.576, 9.459, 5.719], [1.778, 7.513, 8.045], [7.428, 1.726, 8.005], [5.584, 6.885, 0.567]], "Sn": [[3.172, 6.385, 6.832], [0.171, 7.653, 4.795], [7.712, 0.222, 6.696], [2.902, 9.245, 8.43], [3.805, 1.677, 6.625], [8.191, 8.93, 9.665], [8.796, 9.587, 2.321], [2.496, 2.647, 3.585], [2.444, 9.465, 4.776], [2.336, 8.447, 1.345], [8.754, 5.867, 7.731]], "Zn": [[5.522, 9.604, 2.859], [1.444, 6.415, 9.693], [9.119, 4.049, 2.142], [7.535, 7.566, 4.893], [5.93, 6.235, 9.22], [1.142, 0.377, 2.351], [9.158, 2.559, 7.633], [1.315, 5.71, 2.481], [1.399, 3.268, 8.141], [0.592, 4.502, 5.564], [9.671, 1.923, 4.19], [9.854, 3.695, 10.141], [4.538, 7.045, 3.834], [8.14, 4.418, 5.097], [9.63, 6.643, 0.372], [6.392, 3.464, 7.383], [0.571, 0.623, 6.649], [5.717, 0.876, 9.004], [3.308, 0.756, 0.361], [7.509, 1.161, 0.947], [0.114, 0.391, 9.906], [5.068, 8.74, 0.097]]}}, "run_times": ["r²SCAN response to a field in our DFT code, 4 runs (97 to 104 atoms): 26 to 36 s each on one H100."]}